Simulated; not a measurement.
{"formula": "YAl2Sn", "space_group": "P4/mmm", "property": "Bader charges", "method": {"name": "r²SCAN, with Bader's analysis of the density", "program": "our DFT code", "known_error": "In our tests on over 100 crystals, our DFT code's and VASP's mean charges of an element differed by 0.01 e in the median, and by about 0.3 e at most, in perchlorates, where our DFT code's match a calculation with all the electrons."}, "notes": ["A Bader charge is not an oxidation state: in a salt it's usually smaller, and in an alloy it also counts how the atoms share the space.", "Our own script averages the atoms' charges, and gives any maximum of the density on a bond between two like atoms of a non-metal or metalloid to those atoms.", "Electrons between the atoms, as in an electride, count as an atom's unless the density has a maximum there.", "The values leave out spin–orbit coupling."], "values": {"mean_charges_e": {"Y": 1.4, "Al": -0.18, "Sn": -1.04}, "mean_basin_volumes_Å3": {"Y": 16.0, "Al": 20.3, "Sn": 28.8}}, "structure": {"cell": {"a": 4.409, "c": 4.392}, "sites": [["Y", "1a", 0, 0, 0], ["Al", "2e", 0, 0.5, 0.5], ["Sn", "1c", 0.5, 0.5, 0]], "relaxed_in": "r²SCAN", "starting_structure": "a calculated one from the Alexandria database"}, "ground_state": {"method": "r²SCAN", "program": "our DFT code", "energy_above_hull_meV_per_atom": 94, "magnetic_order": "none"}, "run_times": {"this_property": ["Our DFT code, r²SCAN single point with Bader charges (4 atoms, 2,420 k-points): 13 s on 4 vCPUs (Intel Xeon)."]}}